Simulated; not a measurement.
{"formula": "Ba2PdGa3", "space_group": "Fmmm", "property": "Bader charges", "method": {"name": "r²SCAN, with Bader's analysis of the density", "program": "our DFT code", "known_error": "In our tests on over 100 crystals, our DFT code's and VASP's mean charges of an element differed by 0.01 e in the median, and by about 0.3 e at most, in perchlorates, where our DFT code's match a calculation with all the electrons."}, "notes": ["A Bader charge is not an oxidation state: in a salt it's usually smaller, and in an alloy it also counts how the atoms share the space.", "Our own script averages the atoms' charges, and gives any maximum of the density on a bond between two like atoms of a non-metal or metalloid to those atoms.", "Electrons between the atoms, as in an electride, count as an atom's unless the density has a maximum there."], "structure": {"cell": {"a": 8.884, "b": 10.007, "c": 15.184}, "sites": [["Ba", "8f", 0.25, 0.25, 0.25], ["Ba", "8h", 0, 0.2309, 0], ["Pd", "8i", 0, 0, 0.1654], ["Ga", "8i", 0, 0, 0.3333], ["Ga", "16n", 0.2442, 0, 0.4161]], "relaxed_in": "r²SCAN", "starting_structure": "a calculated one from the Alexandria database"}, "values": {"mean_charges_e": {"Ba": 1.23, "Pd": -0.99, "Ga": -0.49}, "mean_basin_volumes_Å3": {"Ba": 29.3, "Pd": 29.3, "Ga": 27.0}}, "ground_state": {"method": "r²SCAN", "program": "our DFT code", "energy_above_hull_meV_per_atom": 62, "magnetic_order": "none"}, "run_times": {"this_property": ["Our DFT code, r²SCAN single point with Bader charges (12 atoms, 288 k-points): 27 s on 16 vCPUs (Intel Xeon)."]}}